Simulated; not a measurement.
{"material": "amorphous SiO₂/largely crystalline HfO₂ with an oxide layer of 50% Nb and 50% Ta", "family": "dipole layers between amorphous silica and largely crystalline hafnia", "design": {"dopant": "Nb", "codopant": "Ta", "share": 50}, "added_cations_1e14_per_cm2": {"Nb": 3.63, "Ta": 3.63}, "method": "Learned potentials made this structure. NEP89 quenched the two films, and PET-MAD relaxed them, and then, with every mass set to 25 u, melted the middle of the stack at 5000 K, held it at 3200 K for 4.5 ps, cooled it to 1400 K in 9 ps and then to 100 K, and relaxed it. r²SCAN at 500 eV (PAW, Γ point, dipole correction) then relaxed it for up to 12 steps, towards 0.12 eV/Å. Atoms tagged 0 stayed where the potentials put them, and those tagged 2 moved as one body. The undoped stacks' and crystalline oxides' values were calculated beforehand in the DFT code, with the same PAW files. A threshold shift is the vacuum step of a blank, which is the same stack with a layer of HfO₂, less this stack's.", "check_against_measurements": "This method missed its check: for six elements, differences between mean shifts were 0.32 V off, where 0.25 was allowed and predicting no change gives 0.44. That supports a large change's direction, and not its size. The other quantities are unchecked. No measured shift was compared for Nb.", "limits": "There is no silicon channel, gate metal or fixed charge, and the layer was put at the interface by hand. The potentials have no explicit long-range electrostatics. PET-MAD's energies favour large dipoles more than r²SCAN's do, so it probably exaggerates differences between layers. The slab's free faces can set its gap. The melt's height is fixed by an assumed volume for each oxide, which the added thickness mostly repeats.", "note": "This is one small glass. Its step scatters from glass to glass by 0.6 to 1.2 V, depending on the layer, so only the mean of many is a prediction. A state's shares are as the DFT code divides it among the atoms, and another division would give other shares.", "zero_of_the_shifts": "The blank only adds HfO₂ to HfO₂, which should shift nothing, yet its vacuum step lies 0.26 ± 0.05 V from that of the stack with no layer, for an unknown cause. So the zero of these shifts is unsure by about that much, and those from the blank were mostly more negative than the measured ones. This layer's mean shift is negative from the blank and positive from the stack with no layer, so the calculation doesn't show which way it moves a threshold.", "threshold_shift_of_all_cells_V": {"mean": -0.201, "standard_error": 0.067, "cells": 128, "mean_from_the_stack_with_no_layer": 0.063}, "r2SCAN": {"vacuum_step_hafnia_less_silica_eV": -0.877, "slab_gap_eV": 3.385, "highest_filled_state_shares": {"O": 0.94, "Si": 0.0, "Hf": 0.05, "Ta": 0.0, "Nb": 0.0}, "lowest_empty_state_shares": {"O": 0.33, "Si": 0.0, "Hf": 0.08, "Ta": 0.03, "Nb": 0.56}, "threshold_shift_V": -0.505, "largest_force_left_eV_per_angstrom": 0.105, "dopants": {"Nb": {"effective_coordination_number": 3.84, "oxygen_bond_angstrom": 1.872, "share_of_its_oxygens_on_Si": 0.29, "share_of_its_oxygens_on_Hf": 0.47}, "Ta": {"effective_coordination_number": 5.26, "oxygen_bond_angstrom": 1.966, "share_of_its_oxygens_on_Si": 0.05, "share_of_its_oxygens_on_Hf": 0.68}}, "Si_O_Si_bridges": 45, "oxygens_on_one_Si": 6, "O_O_bonds": 0}, "structure_from_the_learned_potentials": {"cell_angstrom": [10.5, 10.5, 30.0], "elements": "O O O O O O O O Si O Si O O O Si O Si O O Si O Si O O Si Si Si O O O Si O O O Si O Si O O O Si O O O O O O O O Si Si Si Si O Si O O O O Si O O Si O Si O Si O O O Si Si Hf O O Hf Hf O O O O Hf O O O O O Hf O Hf O O O O Hf O O Hf O Hf O Hf O O O O O O Hf O O O O Hf Hf Hf O Hf O O Hf O O O Hf O Hf O O O Hf Hf O O Hf O Hf O O O Hf O Hf O Ta O O O O O O O Nb Nb Nb O Ta O O O O O Nb Ta O O O O Ta O O O", "tags": "0010101011011011001010000001111001010101011010001010001011110011101010112121222212122121111211212112121222112222121121221121221221221121111212111111111111111111111111111111", "positions_angstrom": [[5.346, 7.885, 5.61], [6.791, 5.822, 6.011], [7.802, 9.722, 10.588], [0.037, 2.566, 6.826], [9.298, 7.73, 9.881], [3.437, 4.273, 8.245], [9.454, 4.534, 14.515], [1.665, 0.792, 5.858], [2.008, 7.088, 14.87], [7.803, 1.837, 10.399], [1.586, 2.216, 6.62], [7.231, 5.038, 9.994], [1.913, 10.232, 10.068], [2.336, 8.826, 7.356], [8.207, 0.473, 9.584], [1.882, 3.376, 10.261], [7.77, 0.373, 6.459], [4.191, 5.452, 5.986], [4.76, 0.98, 14.51], [1.474, 7.513, 7.833], [5.638, 2.209, 11.919], [8.383, 5.905, 6.28], [7.542, 0.557, 8.054], [5.347, 9.317, 7.806], [9.937, 8.491, 6.07], [5.214, 8.133, 8.921], [2.143, 9.734, 5.995], [1.07, 3.508, 12.98], [5.699, 5.838, 12.365], [3.877, 8.359, 9.761], [0.441, 0.105, 10.686], [5.153, 6.782, 8.006], [8.458, 3.424, 8.145], [3.036, 2.034, 12.164], [2.932, 2.97, 9.06], [4.328, 10.494, 11.162], [5.375, 6.476, 6.408], [7.866, 6.898, 11.769], [8.534, 5.994, 7.905], [2.59, 8.558, 11.951], [9.028, 3.075, 6.647], [7.727, 1.259, 12.947], [9.884, 5.141, 9.888], [8.937, 9.77, 6.16], [0.475, 6.813, 11.728], [9.098, 7.178, 5.533], [3.725, 9.862, 5.554], [1.899, 6.135, 7.053], [9.84, 0.304, 9.506], [8.52, 4.809, 9.016], [7.882, 8.076, 10.575], [2.922, 4.879, 6.814], [5.168, 9.394, 6.178], [10.449, 7.977, 7.524], [1.044, 8.209, 12.334], [0.84, 8.941, 5.291], [6.466, 7.819, 9.853], [0.509, 1.5, 11.486], [0.117, 9.431, 11.783], [1.601, 2.668, 11.722], [6.382, 10.398, 5.745], [2.355, 1.893, 8.006], [3.18, 9.433, 10.728], [4.192, 2.256, 9.778], [7.252, 2.369, 11.839], [8.192, 1.866, 5.95], [4.311, 1.618, 11.26], [2.261, 3.598, 6.022], [1.331, 7.072, 9.385], [8.988, 4.465, 5.796], [10.473, 6.641, 10.194], [7.094, 5.414, 11.597], [4.0, 2.374, 24.284], [9.84, 2.3, 16.117], [2.711, 4.127, 24.654], [2.255, 5.989, 20.458], [1.335, 4.126, 23.184], [0.212, 9.376, 22.888], [7.992, 5.869, 22.693], [7.987, 9.371, 22.693], [7.581, 3.938, 12.19], [3.997, 9.374, 24.285], [1.309, 0.749, 18.027], [5.466, 5.875, 22.886], [5.151, 7.624, 24.705], [4.201, 1.668, 20.138], [2.738, 9.374, 22.701], [3.681, 4.487, 18.04], [1.551, 7.589, 16.366], [8.053, 2.343, 17.176], [5.736, 9.454, 19.526], [7.956, 7.623, 24.646], [6.857, 0.691, 20.975], [0.167, 5.995, 19.611], [1.334, 7.627, 23.186], [6.402, 6.539, 15.212], [2.706, 0.624, 24.656], [0.393, 6.338, 17.672], [1.457, 7.774, 21.102], [4.002, 5.874, 24.282], [9.041, 7.01, 17.034], [6.586, 4.125, 23.179], [9.642, 2.382, 18.71], [10.397, 7.627, 24.709], [5.153, 4.124, 24.706], [2.708, 7.627, 24.657], [9.413, 7.948, 21.101], [5.267, 5.942, 18.106], [9.245, 9.374, 24.277], [2.742, 5.878, 22.7], [0.215, 2.376, 22.888], [5.461, 9.376, 22.889], [4.138, 7.176, 20.112], [9.247, 2.375, 24.278], [2.434, 2.246, 20.579], [8.307, 9.184, 17.106], [5.148, 0.625, 24.708], [8.453, 2.243, 20.572], [7.955, 0.627, 24.642], [10.395, 0.625, 24.706], [7.22, 6.059, 17.102], [6.685, 4.217, 21.14], [7.958, 4.127, 24.655], [6.743, 7.456, 21.054], [6.578, 0.626, 23.176], [7.989, 2.383, 22.694], [7.681, 9.284, 20.603], [0.218, 5.877, 22.893], [10.4, 4.123, 24.708], [1.409, 0.529, 20.958], [1.332, 0.626, 23.184], [9.247, 5.873, 24.28], [7.015, 1.796, 15.515], [4.041, 4.588, 20.02], [6.581, 7.626, 23.176], [3.454, 8.835, 17.754], [8.923, 5.841, 20.742], [9.364, 0.266, 20.757], [5.825, 8.845, 13.481], [2.74, 2.372, 22.702], [5.785, 5.698, 20.289], [5.463, 2.376, 22.888], [5.727, 0.989, 19.132], [7.053, 2.528, 19.077], [1.472, 9.588, 17.057], [2.39, 5.956, 18.343], [7.615, 5.852, 19.212], [1.657, 4.134, 21.099], [2.534, 10.478, 15.792], [9.344, 3.956, 20.93], [8.939, 9.06, 19.04], [7.617, 9.703, 15.232], [6.669, 0.48, 14.338], [0.526, 3.952, 14.792], [4.834, 8.075, 18.562], [2.2, 3.124, 18.647], [0.659, 2.48, 17.527], [3.596, 7.211, 14.53], [1.864, 2.496, 15.859], [6.521, 8.088, 17.48], [0.948, 8.693, 18.786], [7.445, 0.395, 17.777], [5.392, 7.147, 13.823], [3.699, 1.585, 15.942], [10.214, 9.625, 16.489], [4.212, 3.4, 16.462], [1.645, 5.522, 14.808], [1.082, 8.019, 13.926], [0.17, 9.259, 20.425], [0.44, 4.487, 16.981], [4.585, 0.948, 17.429], [7.51, 4.183, 16.866]]}, "structure_after_r2SCAN": {"cell_angstrom": [10.5, 10.5, 30.0], "elements": "O O O O O O O O Si O Si O O O Si O Si O O Si O Si O O Si Si Si O O O Si O O O Si O Si O O O Si O O O O O O O O Si Si Si Si O Si O O O O Si O O Si O Si O Si O O O Si Si Hf O O Hf Hf O O O O Hf O O O O O Hf O Hf O O O O Hf O O Hf O Hf O Hf O O O O O O Hf O O O O Hf Hf Hf O Hf O O Hf O O O Hf O Hf O O O Hf Hf O O Hf O Hf O O O Hf O Hf O Ta O O O O O O O Nb Nb Nb O Ta O O O O O Nb Ta O O O O Ta O O O", "tags": "0010101011011011001010000001111001010101011010001010001011110011101010112121222212122121111211212112121222112222121121221121221221221121111212111111111111111111111111111111", "positions_angstrom": [[5.346, 7.885, 5.61], [6.791, 5.822, 6.011], [7.806, 9.73, 10.573], [0.037, 2.566, 6.826], [9.31, 7.739, 9.867], [3.437, 4.273, 8.245], [9.622, 5.009, 14.555], [1.665, 0.792, 5.858], [2.216, 7.072, 14.807], [7.816, 1.866, 10.333], [1.586, 2.216, 6.62], [7.231, 5.036, 9.985], [1.912, 10.214, 10.054], [2.336, 8.826, 7.356], [8.223, 0.479, 9.576], [1.875, 3.371, 10.257], [7.77, 0.373, 6.459], [4.191, 5.452, 5.986], [5.11, 1.002, 14.464], [1.474, 7.513, 7.833], [5.7, 2.222, 11.89], [8.383, 5.905, 6.28], [7.542, 0.557, 8.054], [5.347, 9.317, 7.806], [9.937, 8.491, 6.07], [5.214, 8.133, 8.921], [2.143, 9.734, 5.995], [0.986, 3.539, 12.956], [5.758, 5.832, 12.355], [3.896, 8.384, 9.771], [0.459, 0.092, 10.706], [5.153, 6.782, 8.006], [8.458, 3.424, 8.145], [3.079, 2.142, 12.198], [2.932, 2.97, 9.06], [4.298, 10.535, 11.204], [5.375, 6.476, 6.408], [7.903, 6.905, 11.752], [8.534, 5.994, 7.905], [2.606, 8.548, 11.934], [9.028, 3.075, 6.647], [7.897, 1.271, 12.827], [9.885, 5.146, 9.881], [8.937, 9.77, 6.16], [0.481, 6.805, 11.723], [9.098, 7.178, 5.533], [3.725, 9.862, 5.554], [1.899, 6.135, 7.053], [9.854, 0.306, 9.528], [8.52, 4.809, 9.016], [7.895, 8.085, 10.561], [2.922, 4.879, 6.814], [5.168, 9.394, 6.178], [10.449, 7.977, 7.524], [1.073, 8.187, 12.34], [0.84, 8.941, 5.291], [6.486, 7.821, 9.831], [0.574, 1.472, 11.517], [0.139, 9.415, 11.805], [1.609, 2.694, 11.74], [6.382, 10.398, 5.745], [2.355, 1.893, 8.006], [3.186, 9.454, 10.734], [4.189, 2.264, 9.788], [7.309, 2.383, 11.791], [8.192, 1.866, 5.95], [4.329, 1.661, 11.285], [2.261, 3.598, 6.022], [1.335, 7.072, 9.38], [8.988, 4.465, 5.796], [10.478, 6.644, 10.192], [7.141, 5.414, 11.588], [4.429, 2.406, 24.208], [10.183, 2.563, 15.944], [3.14, 4.159, 24.578], [2.642, 6.029, 20.39], [1.763, 4.158, 23.108], [0.641, 9.408, 22.812], [8.421, 5.901, 22.618], [8.415, 9.403, 22.617], [7.661, 3.945, 12.168], [4.425, 9.406, 24.209], [1.745, 0.803, 17.959], [5.894, 5.907, 22.81], [5.58, 7.656, 24.629], [4.593, 1.727, 20.028], [3.167, 9.406, 22.626], [4.071, 4.554, 17.963], [1.868, 7.628, 16.313], [8.411, 2.397, 17.085], [6.123, 9.486, 19.463], [8.385, 7.655, 24.57], [7.267, 0.728, 20.887], [0.554, 6.048, 19.578], [1.762, 7.659, 23.11], [6.624, 6.554, 15.166], [3.134, 0.656, 24.58], [0.754, 6.409, 17.644], [1.871, 7.816, 21.033], [4.431, 5.906, 24.206], [9.41, 7.078, 16.957], [7.014, 4.158, 23.103], [10.004, 2.313, 18.541], [10.826, 7.659, 24.633], [5.581, 4.157, 24.631], [3.137, 7.659, 24.582], [9.811, 7.984, 21.023], [5.645, 5.984, 18.02], [9.674, 9.406, 24.201], [3.171, 5.91, 22.625], [0.643, 2.409, 22.812], [5.89, 9.409, 22.813], [4.542, 7.19, 20.044], [9.676, 2.408, 24.202], [2.84, 2.288, 20.51], [8.691, 9.224, 17.019], [5.577, 0.658, 24.633], [8.86, 2.249, 20.46], [8.384, 0.659, 24.566], [10.824, 0.657, 24.63], [7.597, 6.113, 17.001], [7.118, 4.277, 21.057], [8.387, 4.16, 24.579], [7.157, 7.472, 20.972], [7.007, 0.658, 23.101], [8.418, 2.415, 22.618], [8.074, 9.303, 20.532], [0.646, 5.909, 22.817], [10.828, 4.156, 24.632], [1.829, 0.567, 20.888], [1.76, 0.658, 23.108], [9.675, 5.905, 24.204], [7.422, 1.776, 15.416], [4.445, 4.601, 19.924], [7.01, 7.658, 23.1], [3.822, 8.856, 17.685], [9.3, 5.853, 20.661], [9.774, 0.295, 20.683], [6.063, 8.86, 13.463], [3.169, 2.404, 22.626], [6.19, 5.726, 20.197], [5.891, 2.409, 22.812], [6.125, 1.008, 19.05], [7.43, 2.561, 18.987], [1.856, 9.634, 16.999], [2.764, 6.003, 18.282], [8.011, 5.89, 19.112], [2.07, 4.175, 21.026], [2.895, 10.48, 15.7], [9.745, 3.963, 20.782], [9.284, 9.103, 18.965], [7.983, 9.67, 15.134], [6.987, 0.444, 14.282], [0.537, 4.09, 14.773], [5.215, 8.113, 18.493], [2.539, 3.204, 18.58], [1.097, 2.54, 17.427], [3.789, 7.251, 14.434], [2.224, 2.487, 15.839], [6.893, 8.124, 17.415], [1.307, 8.717, 18.722], [7.803, 0.433, 17.665], [5.595, 7.168, 13.8], [4.06, 1.601, 15.901], [10.591, 9.736, 16.438], [4.577, 3.408, 16.417], [1.894, 5.503, 14.781], [1.184, 7.956, 13.922], [0.57, 9.291, 20.374], [0.762, 4.566, 16.967], [4.955, 0.938, 17.364], [7.792, 4.214, 16.811]]}, "run_times": ["melt and quench of 2 cells with the learned potential PET-MAD, 64 runs (172 atoms): 2,566 to 5,999 s each on 4 vCPUs (AMD EPYC, Intel Xeon).", "r²SCAN relaxation, 128 runs (172 atoms): 135 to 1,030 s each on 16 vCPUs (AMD EPYC, Intel Xeon).", "HSE06 single point, 4 runs (172 atoms): 442 to 1,088 s each on 16 vCPUs (AMD EPYC, Intel Xeon)."]}